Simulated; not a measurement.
{"formula": "Rb2UF6", "space_group": "Cmcm", "property": "surface energy and band edges", "of": {"face": "(1 1 1)", "terminations": ["half a plane of F, with half a plane of F at 0.52 Å and Rb at 0.99 Å beneath it as cut", "half a plane of F, with half a plane of F at 0.55 Å and Rb at 1.01 Å beneath it as cut"]}, "method": {"name": "r²SCAN+U (U = 1 eV on uranium) on a slab", "program": "dft"}, "notes": ["The cut isn't flat, but goes round some atoms.", "The cut breaks 17.8 Rb–F (2.89 to 3.09 Å) and 3.0 U–F (2.43 to 2.44 Å) bonds per nm², for the two new faces together.", "The slab's two sides differ, so its energy and stress are their means, and any pair of numbers is in the order of the terminations.", "With a U, the d or f electrons at a face may have several states, and no other was sought.", "The slab is bare and stoichiometric. A learned potential (PET-OMat) chose its cut.", "The values leave out spin–orbit coupling.", "The remaining notes are on the crystal's structure and ground state.", "A real form can lie above another if it is made at high pressure or temperature. DFT can also misrank two forms, as r²SCAN puts rutile above anatase, and hcp Co above bcc.", "The ground state's moments on uranium are the spins alone, without the orbital moments that spin–orbit coupling brings. The real moments on uranium, and their order, may be quite different, or they may vanish.", "In our tests on UO₂, CeO₂ and CeF₃, the gap in r²SCAN+U was about 1 to 3 eV too narrow (against the measured gaps in Chen and Kaltsoyannis, J. Phys. Chem. C 126, 11426, 2022; Lukens et al., Chemical Science, 2023; and Itoh et al., Journal of Luminescence, 2009).", "With spin–orbit coupling a gap in r²SCAN+U is usually too narrow, so it needn't be nearer the real one than the gap without.", "r²SCAN+U can choose the wrong magnetic order, or give one to a crystal that really has none."], "caution": "Some of these results are doubtful; see the notes after them.", "structure": {"cell": {"a": 6.961, "b": 12.165, "c": 7.52}, "sites": [["Rb", "8f", 0, 0.1564, 0.0009], ["U", "4c", 0, 0.4476, 0.25], ["F", "8f", 0, 0.3984, 0.5437], ["F", "8g", 0.1951, 0.2978, 0.25], ["F", "8g", 0.2013, 0.0072, 0.25]], "relaxed_in": "r²SCAN+U (U = 1 eV on uranium)", "starting_structure": "a measured one from the Crystallography Open Database", "slab": {"atoms": 90, "thickness_A": 23.5, "surface_cell": {"a": 7.01, "b": 10.25, "gamma": 109.7}}}, "values": {"mean_surface_energy_J_per_m2": null, "ionisation_energy_eV": null, "electron_affinity_eV": null}, "ground_state": {"method": "r²SCAN+U", "program": "dft", "energy_above_hull_meV_per_atom": 8, "magnetic_order": "ferromagnetic", "kind_of_order_is_decided_in_this_method": false}, "notes_on_the_results": {"notes": ["As cut, the slab has an electric field inside, from a polar cut or from charge that passes between its sides, and it wasn't relaxed. Another termination of this face needn't have one. Such a field tilts a slab's levels, and makes its energy depend on its thickness. So its figures are unreliable, and none is given as a value.", "The remaining notes are on the crystal's structure and ground state.", "The crystal lies 8 meV per atom above another structure of this formula, one built by analogy with a form of K₂UF₆, in space group Immm.", "The magnetic order is undecided, since the lowest states are too close to rank with confidence.", "An order of the f orbitals shifts atoms by up to 0.02 Å, which is averaged out in the structure that is given."], "on_the_method": {"known_error": "None applies, since it gives no value."}}, "run_times": {"this_property": ["The learned potential PET-OMat, first guess at the structure, which DFT may not use (18 atoms): 13 s on 4 vCPUs (Intel Xeon).", "The learned potential PET-OMat, screening and relaxations of candidate slabs, 4 runs (at most 96 atoms): from 86 s (1 face) to 7.1 min (13 faces) on 16 vCPUs (AMD EPYC), summing to 13 min.", "r²SCAN+U single point, with its SCF unconverged, 2 runs (90 atoms, spin-polarised, cell with vacuum): 38 min (6 k-points) and 49 min (9 k-points) on 16 vCPUs (AMD EPYC).", "r²SCAN+U single point, 2 runs (90 atoms, spin-polarised, cell with vacuum): 39 min (6 k-points) and 46 min (9 k-points) on 32 vCPUs (Intel Xeon).", "r²SCAN+U single point, 5 runs (18 atoms, spin-polarised): from 89 s to 5.5 min (both of those: 36 k-points) on 4 vCPUs, summing to 13 min.", "r²SCAN+U single point, 7 runs (spin-polarised, cell with vacuum): from 63 s (36 atoms, 4 k-points) to 9.2 min (90 atoms, 6 k-points) on 16 vCPUs, summing to 24 min.", "r²SCAN+U relaxation in a fixed cell, 6 runs (spin-polarised): from 3.6 min (18 atoms, 36 k-points, 6 steps) to 86 min (90 atoms, 6 k-points, cell with vacuum, 9 steps) on 16 vCPUs (AMD EPYC), summing to 3.4 h.", "r²SCAN+U single point with band energies (90 atoms, 6 k-points, bands at 17 k-points, spin-polarised, cell with vacuum): 17 min on 32 vCPUs (Intel Xeon).", "r²SCAN+U single point with band energies (18 atoms, 3×3×3 k-mesh, bands at 1 k-point, spin-polarised): 62 s on 4 vCPUs (AMD EPYC).", "r²SCAN+U single point with band energies (54 atoms, 9 k-points, bands at 20 k-points, spin-polarised, cell with vacuum): 11 min on 16 vCPUs (AMD EPYC).", "HSE06 single point with band energies, 2 runs (18 atoms, 3×3×3 k-mesh, bands at 5 k-points, spin-polarised): 3.9 to 5.0 min each on 16 vCPUs (AMD EPYC).", "PBEsol+U single point, 3 runs (18 atoms, 12 k-points, spin-polarised): 21 to 52 s each on 4 vCPUs, summing to 2.0 min.", "PBEsol+U search for the lowest filling of the orbitals (18 atoms, 12 k-points, spin-polarised, light settings): 3.9 min on 4 vCPUs (AMD EPYC).", "HSE06 single point, 2 runs (4 k-points, spin-polarised, cell with vacuum): 2.1 h (36 atoms) and 2.2 h (54 atoms) on 16 vCPUs (AMD EPYC).", "Together these used 216 vCPU-hours.", "These runs were for 4 cuts of its faces together."]}}